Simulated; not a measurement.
{"formula": "WS2", "space_group": "P6_3/mmc", "property": "point defect", "of": {"defect": "F on S's site"}, "method": {"name": "r²SCAN+rVV10 supercell at one k-point, searched from several starting structures in PBEsol, corrected for its size, and set against HSE06's band edges", "program": "VASP 6.6.1, with our DFT code for the band edges and the permittivity, and pydefect 0.10.1 for the correction", "known_error": "Twenty donors' levels were 0.15 eV from measured ones on average, but the seven deeper than 0.1 eV were 0.4 off and the worst 1.4; formation energies were 0.5 eV off for Schottky and Frenkel pairs, nearly all in halides, and a like calculation of neutral oxygen vacancies was 0.8 eV off."}, "notes": ["Charges from +1 to −1 were calculated, in a supercell of 54 atoms whose images lie 9.5 Å apart. There, at one mean-value k-point, away from Γ, VASP relaxed nine defect structures with PBEsol, and then, with r²SCAN+rVV10, the best at each charge that the defect held. A relaxation stops, often at its first step in the second functional, once it is predicted to gain under 4 meV more in the first or 8 meV in the second, and that gain is counted. One that runs out of steps may have up to 50 meV left. The size correction (after Kumagai and Oba) uses a static permittivity of 5.2 to 13.2 by axis.", "F₂ is taken as no richer than at 1000 K and 1 bar, and all else is at 0 K.", "Only the nearest neighbours are listed, so longer bonds may be left out.", "The remaining notes are on the crystal's structure and ground state.", "A crystal with this formula and space group has been made, but this one began from another, predicted structure, and needn't have the same arrangement of atoms.", "The gap in r²SCAN+rVV10 is typically 20 to 30% too narrow, by our tests."], "structure": {"cell": {"a": 3.173, "c": 12.623}, "sites": [["W", "2b", 0, 0, 0.25], ["S", "4f", "1/3", "2/3", 0.1263]], "relaxed_in": "r²SCAN+rVV10", "starting_structure": "a calculated one from the Open Quantum Materials Database"}, "values": {"host_band_gap_eV": 1.66, "stable_charges": [1, 0, -1], "transition_levels": [{"charges": "+1/0", "above_valence_band_eV": 0.63, "below_conduction_band_eV": 1.03}, {"charges": "0/-1", "above_valence_band_eV": 1.43, "below_conduction_band_eV": 0.23}], "formation_energy_with_fermi_level_at_valence_band_top_eV": {"+1": 1.16, "0": 1.78, "-1": 3.21}, "formation_energy_with_fermi_level_in_mid_gap_eV": 1.78, "growth_for_these_energies": {"favours_the_defect": "most", "chemical_potentials_from_elements_at_0_K_eV": {"F": -3.39, "S": -1.37}, "in_equilibrium_with": ["elemental W", "solid WF₆ from the Materials Project"]}, "unpaired_electrons": {"+1": 0, "0": 1, "-1": 0}, "capture_of_a_carrier": {"charge_before": 1, "captures": "electron", "zero_phonon_line_eV": 1.03, "relaxation_energy_eV": 0.4, "mean_phonon_energy_meV": 25, "huang_rhys_factor": 15.8, "classical_barrier_to_nonradiative_capture_eV": 0.25, "emission_peak_if_radiative_eV": 0.63, "emission_width_at_300_K_eV": 0.35}}, "ground_state": {"method": "r²SCAN+rVV10", "program": "our DFT code", "energy_above_hull_meV_per_atom": 6, "magnetic_order": "none"}, "notes_on_the_results": {"notes": ["Aligned by the mean electrostatic potential, HSE06's valence-band top lies 0.23 eV below r²SCAN+rVV10's, and its conduction-band bottom 0.19 eV above r²SCAN+rVV10's, whose gap is 1.23 eV with the supercell's settings. These values leave out spin–orbit coupling, which narrows the ground state's gap by 0.06 eV. Unless it is said below, a deep level stays put while those edges move, so its depth changes by that edge's shift.", "At a charge of +1, it has 3 W at 2.22 Å, where S had 3 W at 2.41 Å, and lies 0.3 Å off the site. At a charge of 0, with one unpaired electron and 72% of the atoms' spin on one W, it has 2 W at 2.15 Å, where S had 3 W at 2.41 Å (of which 1 W is now 2.73 Å away), and lies 0.5 Å off the site. At a charge of −1, it has 2 W at 2.16 to 2.19 Å, where S had 3 W at 2.41 Å (of which 1 W is now 2.97 Å away), and lies 0.6 Å off the site.", "At a charge of +1 the defect can capture an electron from the conduction-band bottom, which frees 1.03 eV. The atoms then move, by 4.1 amu^½ Å in mass-weighted distance, and give 0.40 eV to phonons, so the emission peaks at 0.63 eV. By the forces that set off that motion, the phonons' mean energy is 25 meV, and so the Huang–Rhys factor is 16. That makes the band 0.24 eV wide at half its height in the cold, and 0.35 eV at 300 K. The two states' parabolas cross 0.25 eV up, which is the classical barrier to capture without light. Any error in HSE06's gap passes into these energies. Stiff modes rule the phonons' mean energy, so the Huang–Rhys factor is a lower bound. In our tests in GaN, this method's emission peaks were 0.15 to 0.9 eV too low.", "The remaining notes are on the crystal's structure and ground state.", "The crystal lies 6 meV per atom above another structure of this formula, a measured one (COD 9012191) in space group P6_3/mmc too but with its atoms arranged differently."]}, "run_times": {"this_property": ["Our DFT code, r²SCAN single point, 2 runs (6 atoms): 3 s (98 k-points) and 4 s (432 k-points) on 4 vCPUs (AMD EPYC).", "Our DFT code, r²SCAN single point with band energies, 4 runs (6 atoms): from 3 s (98 k-points, bands at 14 k-points) to 6 s (243 k-points, bands at 4 k-points) on 4 vCPUs (AMD EPYC), summing to 19 s.", "Our DFT code, HSE06 single point with band energies (6 atoms, 243 k-points, bands at 4 k-points): 52 s on 16 vCPUs (AMD EPYC).", "Our DFT code, r²SCAN DFPT Γ-point phonons, permittivity and Born charges with their ground state (6 atoms, 243 k-points, further k-points of its own for the field's response): 17 s on 16 vCPUs (AMD EPYC).", "pydefect, finite-size charge corrections, 9 runs: 2 to 3 s each on 4 vCPUs (AMD EPYC), summing to 26 s.", "Its runs, timed or not, include those on the perfect crystal, and any on an element, but not those behind its hull of competing phases."]}}